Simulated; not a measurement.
{"formula": "Y2PdSi3", "space_group": "Fmmm", "property": "plasma frequency and Fermi velocity", "method": {"name": "r²SCAN", "program": "The DFT code and BoltzTraP2 26.3.1", "known_error": "In our tests on 28 metals, its plasma frequencies missed the measured ones by 13% in the median and were mostly too high, most of all in the magnets Fe and FeSn, at 1.7 and 2.6 times the measured."}, "notes": ["BoltzTraP2 interpolated the bands from 450 irreducible k-points. The sums over the Fermi surface are at 300 K, without spin–orbit coupling. The plasma frequency is Drude's, unscreened. All electrons are taken to have one mean free path λ, which isn't calculated. Correlations that make electrons heavier are left out."], "structure": {"cell": {"a": 8.179, "b": 8.123, "c": 14.066}, "sites": [["Y", "8f", 0.25, 0.25, 0.25], ["Y", "8g", 0.2446, 0, 0], ["Pd", "8i", 0, 0, 0.3331], ["Si", "8i", 0, 0, 0.1658], ["Si", "16m", 0, 0.2505, 0.0831]], "relaxed_in": "r²SCAN", "starting_structure": "a calculated one from the Alexandria database"}, "values": {"plasma_frequency_eV": 3.29, "rms_fermi_velocity_1e5_m_per_s": 4.32, "resistivity_times_mean_free_path_1e-16_ohm_m2": 20.6, "lowest_plasma_frequency_eV": 3.14, "highest_plasma_frequency_eV": 3.53, "resistivity_times_mean_free_path_along_best_axis_1e-16_ohm_m2": 17.8, "resistivity_times_mean_free_path_along_worst_axis_1e-16_ohm_m2": 24.0}, "ground_state": {"method": "r²SCAN", "program": "dft", "energy_above_hull_meV_per_atom": 0, "magnetic_order": "none"}, "notes_on_the_results": {"notes": ["The plasma frequency is 3.53 eV along b, 3.19 along c and 3.14 along a, with a root mean square of 3.29. On their own k-mesh, these sums have 0.43 states per eV and atom at the Fermi level.", "The resistivity times λ is 17.8 × 10⁻¹⁶ Ω m² along b, 20.9 along c and 24.0 along a, with a harmonic mean of 20.6."]}, "run_times": {"this_property": ["r²SCAN single point with band energies, 5 runs (12 atoms, 180 k-points): from 11 s (bands at 71 k-points) to 22 s (bands at 320 k-points) on 16 vCPUs (AMD EPYC), summing to 86 s.", "BoltzTraP2, band interpolation and Boltzmann transport, 3 runs (12 atoms, 4 bands): from 3 s (71 irreducible k-points) to 3 s (450 irreducible k-points) on 4 vCPUs (AMD EPYC), summing to 9 s.", "Together these used 24 vCPU-minutes."]}}